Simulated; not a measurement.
{"formula": "Ni5Cu", "space_group": "P4/mmm", "property": "magnetic moments under pressure", "method": {"name": "r²SCAN, from cells of slightly less and more volume with the shape and atoms relaxed, at 0 K", "program": "dft", "known_error": "In our tests of r²SCAN on three strongly magnetic metals, the net moment's fall with pressure was within 12% of the measured one in two of them, but three times too small in YFe₂, and in 29 crystals whose d ln m/d ln V was 1 or more, another meta-GGA found no magnetic order in half, and typically differed by a factor of two in the rest."}, "notes": ["The remaining notes are on the crystal's structure and ground state.", "r²SCAN can give a metal moments that are too large, or that the real one lacks, and can choose the wrong order."], "caution": "The crystal's structure or ground state is in some doubt; see the notes after the results.", "structure": {"cell": {"a": 2.469, "c": 10.483}, "sites": [["Ni", "1a", 0, 0, 0], ["Ni", "2g", 0, 0, 0.3281], ["Ni", "2h", 0.5, 0.5, 0.1655], ["Cu", "1d", 0.5, 0.5, 0.5]], "relaxed_in": "r²SCAN", "starting_structure": "a calculated one from the Alexandria database"}, "values": {"log_moment_slope_with_log_volume": 0.85, "hydrostatic_bulk_modulus_GPa": 208}, "ground_state": {"method": "r²SCAN", "program": "dft", "energy_above_hull_meV_per_atom": 24, "magnetic_order": "ferromagnetic", "kind_of_order_is_decided_in_this_method": false}, "notes_on_the_results": {"notes": ["With 2% less and more volume (steps of 0.02 in ln V), and the shape and atoms relaxed, in the same magnetic order, the pressure changes by +4.37 and −3.96 GPa, which is a bulk modulus of 208 GPa. Each 1% of volume changes a by 0.32% and c by 0.35%.", "The integral of the spin density's size, which is 0.72 μB per atom, changes by −1.75% when squeezed and by +1.65% when stretched, so d ln m/d ln V is 0.85. The net moment changes by −0.050 and +0.046 μB per formula unit.", "The remaining notes are on the crystal's structure and ground state.", "The magnetic order is undecided, since the lowest states are too close to rank with confidence."]}, "run_times": {"this_property": ["r²SCAN relaxation in a fixed cell, 7 runs (6 atoms, 1,350 k-points, spin-polarised): from 25 s (2 steps) to 91 s (3 steps) on 16 vCPUs, summing to 6.9 min."]}}